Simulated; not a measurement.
{"formula": "VMnRh4Ga2", "space_group": "P4/mmm", "property": "optical response and colour of a metal", "method": {"name": "r²SCAN", "program": "dft", "known_error": "In our tests on 21 metals, its reflectance near 633 nm missed the measured one by 4 percentage points in the median, but by 19 to 28 in copper, TiN and AuAl₂, and in an earlier test by 38 in VN."}, "notes": ["The spectrum is that of independent particles, without local fields or spin–orbit coupling. The free electrons' damping isn't calculated, but taken as 0.1 eV. The transitions between bands are smeared by 0.1 eV, and their lifetimes, which would smooth peaks and dips, are left out.", "A reflectance is a flat surface's at normal incidence, and the colour is that of its mirror reflection in daylight. They and ε are means over polarisations. The film is free-standing and has that mean ε, and the sunlight is AM1.5G. The sphere is far smaller than the wavelength, and a value for a range is a mean over photon energy. The dip is the lowest clear local minimum from 390 to 750 nm, and its place is only rough.", "These are the figures of the magnetic order that is given, and can change much with that order. The plasma energy and colour can be far off if the moments are false.", "The lowest plasmon is taken as the first energy at which ε₁ rises through zero with an ε₂ under 2, or under 5 if that zero is sharp. The strongest peak of energy loss can lie far higher. Over 8 eV ε₁ often grazes zero, so the plasmon can be many eV wide, and another zero could have counted. Its energy hasn't been tested against measurement.", "The remaining notes are on the crystal's structure and ground state.", "r²SCAN can give a metal moments that are too large, or that the real one lacks, and can choose the wrong order."], "structure": {"cell": {"a": 4.255, "c": 6.04}, "sites": [["V", "1a", 0, 0, 0], ["Mn", "1d", 0.5, 0.5, 0.5], ["Rh", "4i", 0, 0.5, 0.2452], ["Ga", "1b", 0, 0, 0.5], ["Ga", "1c", 0.5, 0.5, 0]], "relaxed_in": "r²SCAN", "starting_structure": "a calculated one from the Open Quantum Materials Database"}, "values": {"unscreened_plasma_energy_of_free_electrons_eV": 2.32, "least_unscreened_plasma_energy_over_polarisations_eV": 2.17, "polarisation_of_plasmon_and_onset": "none, as they are those of the mean ε", "lowest_plasmon_eV": 14.8, "interband_onset_eV": null, "reflectance_percent": {"450 nm": 49, "550 nm": 53, "633 nm": 53, "650 nm": 52}, "permittivity_at_633_nm": {"ε1": 11, "ε2": 25}, "dip_in_reflectance": {"wavelength_nm": 430, "reflectance_percent": 47}, "interband_ε2": {"0.5 eV": 43, "0.75 eV": 31, "1 eV": 31, "1.25 eV": 32, "1.5 eV": 26, "2 eV": 25, "3 eV": 19, "5 eV": 8.9}, "colour_CIELAB": {"L*": 78, "a*": -1, "b*": 4, "C*": 4}, "sunlight_absorbed_by_an_opaque_piece_percent": 46, "daylight_through_a_10_nm_film_percent": 19, "width_of_hyperbolic_range_eV": 0.0, "absorption_of_a_small_sphere_in_water_um2_per_um3": {"400 to 700 nm": 11, "700 to 1350 nm": 4.0}, "mean_interband_ε2_from_800_to_2500_nm": 32}, "ground_state": {"method": "r²SCAN", "program": "dft", "energy_above_hull_meV_per_atom": 0, "magnetic_order": "ferromagnetic"}, "notes_on_the_results": {"notes": ["The free electrons' plasma energy is 2.32 eV (2.4 across c and 2.2 along c). The mean ε₁ first rises through zero at 0.31 eV, but with an ε₂ of 72 that is too damped to count as a plasmon. The lowest zero that is sharp, or has little loss, is the plasmon at 14.80 eV.", "The mean ε₂ of the transitions between bands is already over 1 at 0.3 eV, the lowest energy that is looked at, so no onset is given. A clear window, in which it stays under 1 just above the plasmon, is looked for only where the plasmon lies under 5 eV.", "The absorption of a small sphere of it in water has no strong, clear peak between 0.5 and 5 eV, but rises to 60 μm² per μm³ by 5 eV. The sphere's plasmon needs ε₁ near −3.5 and a small ε₂.", "From 7.42 eV to 7.96 eV, ε₁ is negative for one polarisation and positive for another, and that is the widest of several such stretches. But to count as hyperbolic it has to be larger in size than ε₂ in both, and no such range is 0.05 eV wide. Within that stretch it comes nearest at 7.52 eV, where ε is −0.25 + 4.5i across c and 0.22 + 4.5i along c."]}, "run_times": {"this_property": ["r²SCAN single point with independent-particle optics (8 atoms, 768 k-points, 384-point k-mesh for the optics, 131 bands, k·p interpolation between the k-points, spin-polarised): 2.3 min on 4 vCPUs (AMD EPYC)."]}}